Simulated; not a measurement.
{"formula": "SbF3", "space_group": "Ama2", "property": "relaxed structure and ground state", "method": {"name": "r²SCAN0", "program": "dft", "in_general": "The crystal is relaxed with density functional theory in a plane-wave PAW code, using r²SCAN0, a hybrid of r²SCAN with a quarter of exact exchange, with spin. DFT starts from a learned potential's guess (PET-MAD or PET-OMat) where that lies near the starting structure, and from the starting structure too where the guess goes far. A few collinear magnetic orders are tried wherever a moment survives, and the relaxation keeps the starting symmetry unless such an order lowers it. All this is at 0 K, for perfectly ordered crystals, without zero-point energy, spin–orbit coupling, a Hubbard U or long-range dispersion forces. Here r²SCAN relaxes each crystal first and searches its magnetic orders. r²SCAN0 then relaxes it again on a coarser k-mesh, and its energy is corrected to the usual mesh by the change that r²SCAN shows between the two. In HSE06, where we tested it, that leaves an error of about 2 meV per atom in an insulator, and up to 20 in a metal. Where both functionals give a crystal no moments and a gap of over 0.15 eV, and r²SCAN shows that the coarser mesh displaces its structure, that is corrected in the same way."}, "structure": {"cell": {"a": 7.187, "b": 7.454, "c": 4.908}, "sites": [["Sb", "4b", 0.25, 0.2073, 0], ["F", "4b", 0.25, 0.4499, 0.1379], ["F", "8c", 0.07, 0.2869, 0.732]], "relaxed_in": "r²SCAN0", "starting_structure": "a measured one from the Crystallography Open Database", "before_relaxation": {"space_group": "Ama2", "cell": {"a": 7.26, "b": 7.46, "c": 4.95}, "sites": [["Sb", "4b", 0.25, 0.2138, 0], ["F", "4b", 0.25, 0.4474, 0.153], ["F", "8c", 0.0685, 0.294, 0.7398]]}}, "values": {"volume_Å3_per_atom": 16.43, "density_g_per_cm3": 4.52, "formation_energy_eV_per_atom": -2.519, "band_gap_eV": 6.86, "least_direct_gap_eV": 7.42, "magnetic_order": "none"}, "measured": ["Measured at an unlisted temperature: a = 7.260 Å, b = 7.460 Å and c = 4.950 Å (Journal of the Chemical Society A: Inorganic, Physical, Theoretical, page 2751, 1970; COD 1527327). The relaxed volume is 1.9% smaller. In the measured cell, the relaxed fractional coordinates put every atom within 0.07 Å of its measured place."], "notes_on_the_results": {"notes": ["Relaxed SbF₃: space group Ama2, 8 atoms in the primitive cell, 16.43 Å³ per atom, 4.52 g/cm³", "Neighbours: Sb has 6 F (3 at 1.93 to 1.94 and 3 at 2.57 to 2.62 Å) [SbF₃ trigonal pyramid]. F1 has 2 Sb at 1.93 and 2.62 Å (158° apart). F2 has 2 Sb at 1.94 and 2.57 Å (155° apart).", "The strongest bonds, judged by their lengths, form separate SbF₃ groups, and the shortest contact between those is Sb–F at 2.57 Å.", "Formation energy: −2.519 eV per atom, from rhombohedral Sb (space group R-3m) and F₂ molecules.", "Magnetism: no moments.", "r²SCAN had relaxed the crystal to 16.41 Å³ per atom.", "Band gap (r²SCAN0): 6.86 eV, indirect, from the zone-boundary point k = (0, 1, 0) to Γ. The least direct gap is 7.42 eV, at Γ. On this structure r²SCAN's gap is 5.07 eV, and its least direct gap is 5.56 eV. Here k is in the reciprocal axes of the conventional cell."]}, "run_times": {"this_calculation": ["r²SCAN single point, 3 runs (8 atoms): from 5 s (32 k-points) to 12 s (96 k-points, spin-polarised) on 4 vCPUs (AMD EPYC), summing to 28 s.", "r²SCAN relaxation (8 atoms, 96 k-points, 9 steps): 18 s on 4 vCPUs (AMD EPYC).", "r²SCAN relaxation (8 atoms, 288 k-points, 2 steps): 8 s on 16 vCPUs (Intel Xeon).", "r²SCAN0 relaxation (8 atoms, 32 k-points, 7 steps): 22 s on 16 vCPUs (AMD EPYC).", "r²SCAN single point with band energies, 2 runs (8 atoms, 96 k-points): 5 s (bands at 8 k-points) and 10 s (bands at 78 k-points) on 4 vCPUs (AMD EPYC).", "r²SCAN0 single point with band energies (8 atoms, 63 k-points, bands at 3 k-points): 23 s on 16 vCPUs (Intel Xeon).", "Together these used 18 vCPU-minutes."]}}